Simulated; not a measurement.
{"formula": "Ba2In2Se5", "space_group": "Pbca", "property": "an insulator's band gap by Slater's half-occupation idea, a semilocal stand-in for GW", "method": {"name": "the DFT-1/2 method, starting from the crystal as relaxed in r²SCAN+rVV10", "program": "VASP 6.6.1; Quantum ESPRESSO 7.5 for the free atoms' tabulated potentials", "run_in": "PBEsol-1/2", "in_general": "Ferreira, Marques and Teles's method (2008) adds to PBEsol the change in an atom's potential on losing half an electron, cut off to give the widest gap. It is self-consistent, without spin–orbit coupling. Against Tran and Blaha's measured gaps (2017), ours average 0.3 eV too wide for 32 semiconductors (at worst 1.0), and too narrow for five wide-gap oxides (0.5), seven wide-gap halides (1.0), and copper(I) oxide and halides (0.9). Quantum ESPRESSO's atomic code gives that change in the potential, and VASP the levels. Our own scripts trim the change, add it to the PAW data, choose the shells and radii, and find the band edges.", "caveats": ["Its base functional and its rule for d shells were kept here partly because the alternatives overshot measured gaps further, and this crystal may have been among those compared."]}, "structure": {"cell": {"a": 12.254, "b": 13.684, "c": 13.19}, "sites": [["Ba", "8c", 0.0053, 0.1916, 0.0306], ["Ba", "8c", 0.2495, 0.6902, 0.7452], ["In", "8c", 0.0604, 0.5512, 0.1942], ["In", "8c", 0.2285, 0.0272, 0.465], ["Se", "8c", 0.002, 0.7268, 0.2162], ["Se", "8c", 0.0676, 0.5743, 0.8935], ["Se", "8c", 0.0888, 0.0262, 0.8758], ["Se", "8c", 0.2326, 0.0434, 0.146], ["Se", "8c", 0.2419, 0.212, 0.4879]], "relaxed_in": "r²SCAN+rVV10", "starting_structure": "a measured one from the Crystallography Open Database"}, "values": {"band_gap_in_PBEsol-1/2_in_eV": 2.47, "excess_of_the_least_direct_gap_over_the_band_gap_in_PBEsol-1/2_in_eV": 0}, "notes_on_the_results": {"notes": ["Band gap in PBEsol-1/2, by VASP, on the structure that r²SCAN+rVV10 gave: 2.47 eV, direct, at Γ.", "In plain PBEsol, the valence top's projection on the atoms' orbitals is 93% Se p. Half an electron was taken from Se 4p.", "The radius was scanned on a coarser k-mesh, where plain PBEsol gives a gap of 1.38 eV. With Se 4p's potential cut off at 1.66, 1.94 and 2.27 Å, the gap is 2.20, 2.45 and 2.38 eV, so 2.03 Å was taken, at the peak of a curve through those.", "With the correction, the projection is 94% Se p at the valence top, and 43% In s, 32% Se p and 20% Se s at the conduction bottom.", "Band gap in r²SCAN+rVV10 itself, by our DFT code in the ground state: 1.91 eV, direct, at Γ."]}, "run_times": {"this_calculation": ["VASP, PBEsol-1/2 ground state and band-edge search, with the coarser runs that choose the correction (72 atoms, 4 k-points): 2.2 h on 60 vCPUs (Intel Xeon)."]}}